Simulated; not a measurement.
{"formula": "Mg7NiO8", "space_group": "P4/mmm", "property": "band gap", "method": {"name": "HSE06, without phonons or spin–orbit coupling", "program": "dft", "known_error": "In our tests on 44 magnetic insulators of 3d metals, HSE06 missed the measured gap, mostly an edge of absorption, by 0.7 eV on average, and was usually too wide."}, "notes": ["Whether the gap is direct is left open, since the calculated cell is nearly 16 copies of a smaller one, whose bands it folds together.", "Excitations within a partly filled d shell can absorb light far below this gap.", "The remaining notes are on the crystal's structure and ground state.", "r²SCAN+U can choose the wrong magnetic order, or give one to a crystal that really has none."], "structure": {"cell": {"a": 4.203, "c": 8.398}, "sites": [["Mg", "1a", 0, 0, 0], ["Mg", "1b", 0, 0, 0.5], ["Mg", "1c", 0.5, 0.5, 0], ["Mg", "4i", 0, 0.5, 0.2512], ["Ni", "1d", 0.5, 0.5, 0.5], ["O", "2e", 0, 0.5, 0.5], ["O", "2f", 0, 0.5, 0], ["O", "2g", 0, 0, 0.2507], ["O", "2h", 0.5, 0.5, 0.2492]], "relaxed_in": "r²SCAN+U (U = 2.4 eV on Ni)", "starting_structure": "a calculated one, made by putting other elements into a structure from the Materials Project or the Crystallography Open Database and relaxing it with the learned potential PET-OMat"}, "values": {"band_gap_eV": 5.33, "gap_type": null, "least_direct_gap_eV": null, "sizes_of_the_largest_moments_within_atomic_spheres_μB": {"Ni": 1.68}}, "ground_state": {"method": "r²SCAN+U", "program": "dft", "energy_above_hull_meV_per_atom": 1, "band_gap_eV": 4.1, "magnetic_order": "antiferromagnetic"}, "run_times": {"this_property": ["HSE06 single point with band energies (32 atoms, 32 k-points, bands at 3 k-points, spin-polarised): 4.0 min on 16 vCPUs (AMD EPYC)."]}}